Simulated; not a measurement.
{"formula": "FeIr2", "space_group": "C2/m", "property": "band gap", "method": {"name": "HSE06, without phonons or spin–orbit coupling", "program": "dft", "known_error": "In our tests HSE06 closed several narrow gaps, of up to 0.3 eV, and an optical one of 0.75 eV. A zero can also be false where the real crystal has a lower symmetry."}, "notes": ["The remaining notes are on the crystal's structure and ground state.", "r²SCAN puts the magnetic metals Cr, Fe and Co too low in energy beside many of their compounds, so one that has been made can seem unstable, most of all where that element is among its competing phases.", "r²SCAN can give a metal moments that are too large, or that the real one lacks, and can choose the wrong order."], "values": {"band_gap_eV": 0.0}, "structure": {"cell": {"a": 8.562, "b": 3.795, "c": 5.35, "beta": 110.37}, "sites": [["Fe", "4i", 0.1642, 0, 0.082], ["Ir", "4i", 0.1698, 0, 0.5889], ["Ir", "4i", 0.4946, 0, 0.2444]], "relaxed_in": "r²SCAN", "starting_structure": "a calculated one from the Alexandria database"}, "ground_state": {"method": "r²SCAN", "program": "dft", "energy_above_hull_meV_per_atom": 65, "band_gap_eV": 0.0, "band_gap_with_spin_orbit_eV": 0.0, "magnetic_order": "antiferromagnetic"}, "notes_on_the_results": {"notes": ["The remaining notes are on the crystal's structure and ground state.", "Another structure of this formula, one from Alexandria in space group C2/m too but with its atoms arranged differently, lies 15 meV per atom below the crystal."]}, "run_times": {"this_property": ["HSE06 single point with band energies (12 atoms, 108 k-points, bands at 15 k-points, spin-polarised): 64 s on 16 vCPUs (AMD EPYC).", "HSE06 single point (12 atoms, 108 k-points, spin-polarised): 35 s on 16 vCPUs (AMD EPYC).", "Together these used 26 vCPU-minutes."]}}